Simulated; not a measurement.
{"formula": "C2H5AgN2O5", "space_group": "P2_1", "property": "electric field gradients and quadrupole couplings", "method": {"name": "r²SCAN+rVV10", "program": "dft", "known_error": "In our tests on 74 crystals, 83 quadrupole couplings of various elements lay typically 10% from the measured ones, and within 25% four times in five, though small ones can be far off."}, "notes": ["The gradients are for atoms at rest. Vzz is the tensor's principal value of largest size. A coupling is the size of eQVzz/h, for the isotope's tabulated quadrupole moment Q (Stone, IAEA, INDC(NDS)-0833, 2021). A site's number counts its element's sites in the structure's order.", "Our tests had no ²H, and no ¹⁴N in a molecule. Where water or a CH₃, NH₃ or NH₄ group turns, a measured coupling is an average, and can be far smaller.", "The remaining notes are on the crystal's structure and ground state.", "r²SCAN+rVV10 puts Cu's and Ag's filled d levels too high, so such a compound's gap is typically 0.8 to 1.5 eV too narrow, and can close."], "caution": "Some of these results are doubtful; see the notes after them.", "structure": {"cell": {"a": 5.505, "b": 19.088, "c": 5.25, "beta": 99.97}, "sites": [["Ag", "2a", 0.1494, 0, 0.0994], ["Ag", "2a", 0.1959, 0.5343, 0.607], ["C", "2a", 0.3162, 0.09, 0.6126], ["C", "2a", 0.363, 0.4442, 0.1197], ["C", "2a", 0.4453, 0.9025, 0.7026], ["C", "2a", 0.4908, 0.6311, 0.2088], ["O", "2a", 0.0026, 0.8799, 0.3298], ["O", "2a", 0.0485, 0.6568, 0.8283], ["O", "2a", 0.109, 0.0815, 0.6768], ["O", "2a", 0.1557, 0.4529, 0.1838], ["O", "2a", 0.1627, 0.2285, 0.4452], ["O", "2a", 0.1768, 0.8066, 0.1023], ["O", "2a", 0.2235, 0.3114, 0.9428], ["O", "2a", 0.2384, 0.7296, 0.6143], ["O", "2a", 0.3852, 0.0642, 0.4148], ["O", "2a", 0.4327, 0.4706, 0.9233], ["N", "2a", -0.0138, 0.832, 0.1627], ["N", "2a", 0.0406, 0.7056, 0.6655], ["N", "2a", 0.4019, 0.1747, 0.9755], ["N", "2a", 0.4448, 0.3564, 0.473], ["H", "2a", 0.2649, 0.1496, 0.0525], ["H", "2a", 0.3094, 0.3809, 0.5549], ["H", "2a", 0.3187, 0.2191, 0.8891], ["H", "2a", 0.3209, 0.9392, 0.5852], ["H", "2a", 0.3579, 0.3144, 0.3743], ["H", "2a", 0.336, 0.8708, 0.8129], ["H", "2a", 0.3616, 0.5942, 0.0993], ["H", "2a", 0.3866, 0.6645, 0.3193], ["H", "2a", 0.4208, 0.8377, 0.3795], ["H", "2a", 0.4632, 0.6913, 0.8728]], "relaxed_in": "r²SCAN+rVV10", "starting_structure": "a measured one from the Crystallography Open Database"}, "values": {"sites": {"Ag1": {"Vzz_1e21_V_per_m2": -10.7, "asymmetry": 0.51}, "Ag2": {"Vzz_1e21_V_per_m2": -10.7, "asymmetry": 0.49}, "C1": {"Vzz_1e21_V_per_m2": 3.88, "asymmetry": 0.38}, "C2": {"Vzz_1e21_V_per_m2": 3.9, "asymmetry": 0.38}, "C3": {"Vzz_1e21_V_per_m2": 3.66, "asymmetry": 0.33}, "C4": {"Vzz_1e21_V_per_m2": 3.56, "asymmetry": 0.33}, "O1": {"Vzz_1e21_V_per_m2": 21.3, "asymmetry": 0.84, "isotope": "17O", "quadrupole_coupling_size_MHz": 13.2, "highest_NQR_line_MHz": 3.58}, "O2": {"Vzz_1e21_V_per_m2": 21.5, "asymmetry": 0.83, "isotope": "17O", "quadrupole_coupling_size_MHz": 13.3, "highest_NQR_line_MHz": 3.62}, "O3": {"Vzz_1e21_V_per_m2": -11.3, "asymmetry": 0.65, "isotope": "17O", "quadrupole_coupling_size_MHz": 7.02, "highest_NQR_line_MHz": 1.97}, "O4": {"Vzz_1e21_V_per_m2": -11.3, "asymmetry": 0.66, "isotope": "17O", "quadrupole_coupling_size_MHz": 7.02, "highest_NQR_line_MHz": 1.97}, "O5": {"Vzz_1e21_V_per_m2": 21.5, "asymmetry": 0.9, "isotope": "17O", "quadrupole_coupling_size_MHz": 13.3, "highest_NQR_line_MHz": 3.58}, "O6": {"Vzz_1e21_V_per_m2": 21.0, "asymmetry": 0.87, "isotope": "17O", "quadrupole_coupling_size_MHz": 13.0, "highest_NQR_line_MHz": 3.5}, "O7": {"Vzz_1e21_V_per_m2": 21.8, "asymmetry": 0.85, "isotope": "17O", "quadrupole_coupling_size_MHz": 13.5, "highest_NQR_line_MHz": 3.66}, "O8": {"Vzz_1e21_V_per_m2": 21.3, "asymmetry": 0.8, "isotope": "17O", "quadrupole_coupling_size_MHz": 13.2, "highest_NQR_line_MHz": 3.61}, "O9": {"Vzz_1e21_V_per_m2": 10.1, "asymmetry": 0.97, "isotope": "17O", "quadrupole_coupling_size_MHz": 6.26, "highest_NQR_line_MHz": 1.66}, "O10": {"Vzz_1e21_V_per_m2": 10.1, "asymmetry": 0.98, "isotope": "17O", "quadrupole_coupling_size_MHz": 6.26, "highest_NQR_line_MHz": 1.66}, "N1": {"Vzz_1e21_V_per_m2": -0.46, "asymmetry": 0.41, "Vzz_axis": "at 90° to its shortest bond (to O)", "isotope": "14N", "quadrupole_coupling_size_MHz": 0.227, "highest_NQR_line_MHz": 0.194}, "N2": {"Vzz_1e21_V_per_m2": -0.44, "asymmetry": 0.19, "Vzz_axis": "at 88° to its shortest bond (to O)", "isotope": "14N", "quadrupole_coupling_size_MHz": 0.216, "highest_NQR_line_MHz": 0.172}, "N3": {"Vzz_1e21_V_per_m2": 2.66, "asymmetry": 0.12, "Vzz_axis": "towards a neighbouring C", "isotope": "14N", "quadrupole_coupling_size_MHz": 1.31, "highest_NQR_line_MHz": 1.02}, "N4": {"Vzz_1e21_V_per_m2": 2.47, "asymmetry": 0.19, "Vzz_axis": "towards a neighbouring C", "isotope": "14N", "quadrupole_coupling_size_MHz": 1.22, "highest_NQR_line_MHz": 0.972}, "H1": {"Vzz_1e21_V_per_m2": 2.79, "asymmetry": 0.04, "isotope": "2H", "quadrupole_coupling_size_MHz": 0.193, "highest_NQR_line_MHz": 0.147}, "H2": {"Vzz_1e21_V_per_m2": 2.72, "asymmetry": 0.05, "isotope": "2H", "quadrupole_coupling_size_MHz": 0.188, "highest_NQR_line_MHz": 0.143}, "H3": {"Vzz_1e21_V_per_m2": 2.86, "asymmetry": 0.03, "isotope": "2H", "quadrupole_coupling_size_MHz": 0.198, "highest_NQR_line_MHz": 0.15}, "H4": {"Vzz_1e21_V_per_m2": 2.68, "asymmetry": 0.09, "isotope": "2H", "quadrupole_coupling_size_MHz": 0.185, "highest_NQR_line_MHz": 0.143}, "H5": {"Vzz_1e21_V_per_m2": 3.0, "asymmetry": 0.02, "isotope": "2H", "quadrupole_coupling_size_MHz": 0.207, "highest_NQR_line_MHz": 0.156}, "H6": {"Vzz_1e21_V_per_m2": 2.61, "asymmetry": 0.09, "isotope": "2H", "quadrupole_coupling_size_MHz": 0.18, "highest_NQR_line_MHz": 0.139}, "H7": {"Vzz_1e21_V_per_m2": 2.67, "asymmetry": 0.09, "isotope": "2H", "quadrupole_coupling_size_MHz": 0.185, "highest_NQR_line_MHz": 0.143}, "H8": {"Vzz_1e21_V_per_m2": 2.6, "asymmetry": 0.1, "isotope": "2H", "quadrupole_coupling_size_MHz": 0.18, "highest_NQR_line_MHz": 0.139}, "H9": {"Vzz_1e21_V_per_m2": 2.6, "asymmetry": 0.04, "isotope": "2H", "quadrupole_coupling_size_MHz": 0.18, "highest_NQR_line_MHz": 0.137}, "H10": {"Vzz_1e21_V_per_m2": 2.48, "asymmetry": 0.03, "isotope": "2H", "quadrupole_coupling_size_MHz": 0.172, "highest_NQR_line_MHz": 0.13}}}, "ground_state": {"method": "r²SCAN+rVV10", "program": "dft", "energy_above_hull_meV_per_atom": 376, "magnetic_order": "none"}, "notes_on_the_results": {"notes": ["By Löwdin's projections, N1's p orbital along the axis of Vzz holds 1.16 electrons, and the two across it 0.98 each on average; N3's p orbital along the axis of Vzz holds 1.25 electrons, and the two across it 1.42 each on average; N4's p orbital along the axis of Vzz holds 1.26 electrons, and the two across it 1.41 each on average. These counts move charge from anions to cations, so they compare only between sites with like neighbours, and to about 0.03 electron. In our tests an imbalance of under 0.2 electron followed the gradient poorly.", "Where the asymmetry is near 1, Vzz's sign and axis say little."]}, "run_times": {"this_property": ["r²SCAN+rVV10 single point with electric field gradients (60 atoms, 70 k-points): 56 s on 16 vCPUs (AMD EPYC).", "r²SCAN+rVV10 single point (60 atoms, 70 k-points): 62 s on 16 vCPUs (AMD EPYC).", "Together these used 31 vCPU-minutes."]}}